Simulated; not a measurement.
{"formula": "TiVO4", "space_group": "Cm", "property": "band gap and magnetic moments under pressure", "method": {"name": "r²SCAN+U (U = 1.4 eV on Ti and 1 eV on V), from cells of slightly less and more volume with the shape and atoms relaxed, at 0 K", "program": "dft", "known_error": "In our tests of r²SCAN on nine mostly stiff crystals without moments, the gap's dE/d ln V was on average 1.0 eV from the measured one and its dE/dP 7 meV per GPa, though a soft crystal's error per GPa can be many times that, and those tests say nothing of a magnet's slopes."}, "notes": ["The remaining notes are on the crystal's structure and ground state.", "r²SCAN+U can choose the wrong magnetic order, or give one to a crystal that really has none.", "A U can give moments to a compound with one d electron that really has none, as it does the metal SrVO₃, and VO₂, whose ions really pair."], "structure": {"cell": {"a": 10.226, "b": 3.829, "c": 3.694, "beta": 110.49}, "sites": [["Ti", "2a", 0, 0, 0], ["V", "2a", 0.263, 0, 0.7097], ["O", "2a", 0.0526, 0, 0.5463], ["O", "2a", 0.223, 0, 0.214], ["O", "2a", 0.4612, 0, 0.9515], ["O", "2a", 0.8012, 0, 0.7953]], "relaxed_in": "r²SCAN+U (U = 1.4 eV on Ti and 1 eV on V)", "starting_structure": "a calculated one from the Materials Project"}, "values": {"gap_slope_with_pressure_meV_per_GPa": -26.3, "gap_slope_with_log_volume_eV": 4.41, "least_direct_gap_slope_with_log_volume_eV": 2.59, "log_moment_slope_with_log_volume": 0.46, "hydrostatic_bulk_modulus_GPa": 167}, "ground_state": {"method": "r²SCAN+U", "program": "dft", "energy_above_hull_meV_per_atom": 28, "band_gap_eV": 0.95, "magnetic_order": "ferromagnetic"}, "notes_on_the_results": {"notes": ["With 2% less and more volume (steps of 0.02 in ln V), and the shape and atoms relaxed, in the same magnetic order, the pressure changes by +3.48 and −3.21 GPa, which is a bulk modulus of 167 GPa. Each 1% of volume changes a by 0.62%, b by 0.26% and c by 0.13%, and the angles too.", "The r²SCAN+U gap changes by −87 meV when squeezed and by +89 meV when stretched, so dE/d ln V is 4.41 eV and dE/dP is −26.3 meV per GPa.", "The least direct gap changes by −50 meV when squeezed and by +54 meV when stretched, so its dE/d ln V is 2.59 eV and its dE/dP is −15.5 meV per GPa.", "The integral of the spin density's size, which is 0.21 μB per atom, changes by −0.89% when squeezed and by +0.94% when stretched, so d ln m/d ln V is 0.46. The net moment doesn't change.", "The remaining notes are on the crystal's structure and ground state.", "Another structure of this formula, one from Alexandria in space group C2/m, lies 23 meV per atom below the crystal."]}, "run_times": {"this_property": ["r²SCAN+U relaxation in a fixed cell, 9 runs (6 atoms, 540 k-points, spin-polarised): from 13 s (1 step) to 31 s (6 steps) on 16 vCPUs (AMD EPYC), summing to 3.2 min.", "r²SCAN+U single point with band energies, 2 runs (6 atoms, 540 k-points, bands at 83 k-points, spin-polarised): 28 to 30 s each on 4 vCPUs (AMD EPYC).", "r²SCAN+U single point with band energies (6 atoms, 540 k-points, bands at 109 k-points, spin-polarised): 13 s on 16 vCPUs (AMD EPYC).", "Together these used 59 vCPU-minutes."]}}